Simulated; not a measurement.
{"film": "amorphous In–Ga–Zn oxide (In:Ga:Zn = 2:1:1)", "defect": "none", "method": "Plane-wave PAW DFT in VASP 6.6.1, with the potentials In_d, Ga_d_GW, Zn, O and H, at 450 eV, in a periodic amorphous cell of about 72 metal atoms, made self-consistent at the one k-point (¼, ¼, ¼). Each run begins with a rough one in PBEsol, which in a charged cell gives a BRMIX warning, as it starts from neutral atoms. Every run is a single point at a structure that r²SCAN relaxed in our DFT code, in a cell that a learned potential had quenched. The O K edge is the absorption of X-rays by one O's 1s electron, in the dipole approximation, as the mean of three polarisations. The cell is made self-consistent, without spin, with a whole 1s electron or half of one taken from that O and from the cell, in the meta-GGA r²SCAN or LAK. With that density held, the empty levels are found at four special k-points. A line's energy is its level, plus the cost in total energy of the whole hole in the same functional, plus one constant for each method, which puts crystalline ZnO's highest peak at 537.6 eV, the median of seven published spectra, which span 1.1 eV. Lines are Gaussians, 1 eV wide at half height, and there are no vibrations or excitations of a second electron. Everything is for 528 to 548 eV. The edge is where the cross-section first reaches 0.25 Mb, the mean energy is weighted by it, and a peak is a maximum that stands out by 3% of the highest. An initial-state shift is the depth of r²SCAN's 1s level with no hole, less the mean in the perfect cell. The O were drawn at random. In, Ga and Zn count as bonded to O within 2.65, 2.35 and 2.5 Å, and to H within 2.45, 2.2 and 2.25, and H to O within 1.3.", "film's_making": "The film is modelled by 8 cubic, periodic and stoichiometric cells of 171 atoms, with no surface and no hydrogen of their own. A learned potential cooled each from a melt, at 10 K/ps from 1,900 to 700 K, at no pressure. r²SCAN relaxed the cells to zero pressure, though a cube keeps a shear stress of about 1 GPa, and aged them: it put a vacancy (neutral, and +2) or a proton at each O, or a hydride beside each metal atom, relaxed, undid that and relaxed again, and kept any form that was over 0.04 eV lower with no O–O or metal–metal bond. A wider search can still find lower ones. A sputtered or ALD film isn't made so, and its structure may differ.", "known_errors": "At three sites in r²SCAN with a whole hole, a 3×3×3 mesh in place of the four k-points changed the cross-section by 1% on average, and moved the edge and peaks by at most 0.1 eV, though a faint peak can come or go. No larger cell was tried, and no second code has repeated a spectrum.", "lab_check": "Six measured peaks of crystalline β-Ga₂O₃, In₂O₃ and Mg(OH)₂ were compared with our nearest ones. On the scale that we had fixed beforehand, from the highest peaks of ZnO and MgO, r²SCAN's with a whole hole were 1.0 eV off on average, or 30% of the peaks' spacing, which misses our bar of 15%. That matched different peaks of MgO, so after seeing the spectra we set the scale here on ZnO alone. On it the miss is 0.5 eV (15%) with a whole hole in either functional, which is no fresh test. Half a hole does as well on the oxides, but gives no separate first peak in the hydroxide. The heights weren't checked, and we found no measured spectrum of a film like these or of a defect.", "series": "O K edges: perfect cells of amorphous In–Ga–Zn oxide (In:Ga:Zn = 2:1:1)", "cell": {"name": "cell 8", "atoms": "In36 Ga18 Zn18 O99", "side_Å": 12.94, "film's_density_g/cm³": 6.1}, "atoms": [{"O": "atom 147", "neighbours_(and_how_many_O_each_metal_has)": "Ga at 1.86 Å (5 O), Ga at 1.88 Å (5 O), Zn at 2.10 Å (4 O), In at 2.14 Å (6 O)", "initial-state_shift_in_r²SCAN_eV": 0.61, "cross-section_in_Mb_at_every_0.5_eV_from_528_eV": {"r²SCAN, whole hole": "0.00 0.00 0.00 0.00 0.00 0.00 0.00 0.02 0.05 0.13 0.24 0.39 0.62 0.78 0.84 0.77 0.72 0.86 1.08 1.27 1.28 1.18 1.06 0.93 0.84 0.76 0.65 0.54 0.46 0.40 0.33 0.29 0.26 0.25 0.25 0.27 0.27 0.24 0.24 0.27 0.30"}, "peaks_in_eV_(and_Mb)": {"r²SCAN, whole hole": "534.9 (0.84), 537.7 (1.31)", "r²SCAN, half a hole": "538.6 (1.40)", "LAK, whole hole": "535.0 (0.81), 537.7 (1.22)"}, "edge_eV": {"r²SCAN, whole hole": 533.05, "r²SCAN, half a hole": 533.1, "LAK, whole hole": 533.04}, "mean_energy_eV": {"r²SCAN, whole hole": 538.89, "r²SCAN, half a hole": 539.37, "LAK, whole hole": 538.89}}, {"O": "atom 103", "neighbours_(and_how_many_O_each_metal_has)": "Ga at 1.85 Å (4 O), Ga at 1.95 Å (4 O), In at 2.19 Å (6 O), Zn at 2.29 Å (4 O)", "initial-state_shift_in_r²SCAN_eV": 0.96, "cross-section_in_Mb_at_every_0.5_eV_from_528_eV": {"r²SCAN, whole hole": "0.00 0.00 0.00 0.00 0.00 0.00 0.00 0.01 0.05 0.18 0.52 0.97 1.30 1.38 1.21 0.95 0.68 0.54 0.54 0.56 0.58 0.64 0.72 0.77 0.80 0.78 0.71 0.56 0.42 0.37 0.34 0.30 0.29 0.32 0.32 0.33 0.33 0.35 0.37 0.36 0.34"}, "peaks_in_eV_(and_Mb)": {"r²SCAN, whole hole": "534.3 (1.39), 540.0 (0.80)", "r²SCAN, half a hole": "534.8 (1.37), 540.7 (1.01)", "LAK, whole hole": "534.2 (1.35), 540.0 (0.76)"}, "edge_eV": {"r²SCAN, whole hole": 532.64, "r²SCAN, half a hole": 532.52, "LAK, whole hole": 532.57}, "mean_energy_eV": {"r²SCAN, whole hole": 538.64, "r²SCAN, half a hole": 538.95, "LAK, whole hole": 538.62}}, {"O": "atom 81", "neighbours_(and_how_many_O_each_metal_has)": "In at 2.12 Å (5 O), In at 2.19 Å (6 O), In at 2.20 Å (6 O), In at 2.24 Å (6 O)", "initial-state_shift_in_r²SCAN_eV": -0.04, "cross-section_in_Mb_at_every_0.5_eV_from_528_eV": {"r²SCAN, whole hole": "0.00 0.00 0.00 0.00 0.00 0.01 0.04 0.11 0.25 0.58 1.04 1.32 1.14 0.74 0.53 0.57 0.70 0.81 0.84 0.86 0.81 0.67 0.57 0.53 0.49 0.46 0.40 0.40 0.41 0.36 0.28 0.26 0.26 0.27 0.25 0.24 0.26 0.30 0.34 0.37 0.38"}, "peaks_in_eV_(and_Mb)": {"r²SCAN, whole hole": "533.5 (1.32), 537.5 (0.86)", "r²SCAN, half a hole": "533.6 (1.34), 537.5 (1.10), 541.7 (0.55)", "LAK, whole hole": "533.5 (1.28), 537.6 (0.81)"}, "edge_eV": {"r²SCAN, whole hole": 531.99, "r²SCAN, half a hole": 531.89, "LAK, whole hole": 531.98}, "mean_energy_eV": {"r²SCAN, whole hole": 538.1, "r²SCAN, half a hole": 538.24, "LAK, whole hole": 538.08}}, {"O": "atom 169", "neighbours_(and_how_many_O_each_metal_has)": "Ga at 1.98 Å (5 O), In at 2.11 Å (5 O), In at 2.20 Å (6 O), In at 2.32 Å (6 O)", "initial-state_shift_in_r²SCAN_eV": 0.13, "cross-section_in_Mb_at_every_0.5_eV_from_528_eV": {"r²SCAN, whole hole": "0.00 0.00 0.00 0.00 0.00 0.01 0.05 0.14 0.31 0.63 1.01 1.12 0.93 0.64 0.46 0.51 0.61 0.68 0.70 0.75 0.75 0.78 0.83 0.84 0.76 0.62 0.51 0.44 0.38 0.34 0.32 0.34 0.35 0.35 0.36 0.37 0.36 0.34 0.36 0.41 0.41"}, "peaks_in_eV_(and_Mb)": {"r²SCAN, whole hole": "533.4 (1.13), 539.3 (0.85)", "r²SCAN, half a hole": "533.6 (1.16), 539.6 (0.99)", "LAK, whole hole": "533.3 (1.10), 539.3 (0.80)"}, "edge_eV": {"r²SCAN, whole hole": 531.86, "r²SCAN, half a hole": 531.72, "LAK, whole hole": 531.84}, "mean_energy_eV": {"r²SCAN, whole hole": 538.6, "r²SCAN, half a hole": 538.79, "LAK, whole hole": 538.59}}, {"O": "atom 94", "neighbours_(and_how_many_O_each_metal_has)": "Ga at 1.89 Å (5 O), In at 2.14 Å (6 O), In at 2.18 Å (6 O), In at 2.48 Å (6 O)", "initial-state_shift_in_r²SCAN_eV": -0.05, "cross-section_in_Mb_at_every_0.5_eV_from_528_eV": {"r²SCAN, whole hole": "0.00 0.00 0.00 0.00 0.00 0.01 0.04 0.10 0.23 0.42 0.69 0.96 1.07 0.93 0.70 0.63 0.74 0.81 0.76 0.70 0.69 0.78 0.86 0.80 0.66 0.59 0.54 0.49 0.45 0.40 0.33 0.27 0.24 0.24 0.26 0.26 0.26 0.28 0.31 0.33 0.35"}, "peaks_in_eV_(and_Mb)": {"r²SCAN, whole hole": "533.9 (1.07), 536.5 (0.81), 539.1 (0.86)", "r²SCAN, half a hole": "533.9 (0.92), 536.4 (1.01), 539.0 (1.03)", "LAK, whole hole": "533.9 (1.04), 536.4 (0.76), 539.1 (0.83)"}, "edge_eV": {"r²SCAN, whole hole": 532.07, "r²SCAN, half a hole": 531.88, "LAK, whole hole": 532.09}, "mean_energy_eV": {"r²SCAN, whole hole": 538.38, "r²SCAN, half a hole": 538.63, "LAK, whole hole": 538.39}}, {"O": "atom 113", "neighbours_(and_how_many_O_each_metal_has)": "Ga at 1.88 Å (4 O), Zn at 1.98 Å (4 O), Zn at 2.15 Å (5 O), In at 2.23 Å (6 O)", "initial-state_shift_in_r²SCAN_eV": -0.28, "cross-section_in_Mb_at_every_0.5_eV_from_528_eV": {"r²SCAN, whole hole": "0.00 0.00 0.00 0.00 0.00 0.01 0.04 0.09 0.18 0.34 0.56 0.81 1.07 1.21 1.03 0.67 0.52 0.56 0.61 0.70 0.87 1.00 0.96 0.77 0.57 0.48 0.47 0.51 0.51 0.45 0.44 0.45 0.43 0.38 0.34 0.32 0.33 0.34 0.31 0.30 0.34"}, "peaks_in_eV_(and_Mb)": {"r²SCAN, whole hole": "534.5 (1.21), 538.6 (1.01), 541.7 (0.52)", "r²SCAN, half a hole": "534.6 (1.25), 538.7 (1.17), 541.3 (0.71)", "LAK, whole hole": "534.4 (1.18), 538.7 (0.97), 541.7 (0.51)"}, "edge_eV": {"r²SCAN, whole hole": 532.24, "r²SCAN, half a hole": 532.18, "LAK, whole hole": 532.2}, "mean_energy_eV": {"r²SCAN, whole hole": 538.71, "r²SCAN, half a hole": 539.01, "LAK, whole hole": 538.69}}, {"O": "atom 142", "neighbours_(and_how_many_O_each_metal_has)": "Zn at 1.99 Å (4 O), Zn at 2.04 Å (4 O), In at 2.11 Å (4 O), In at 2.23 Å (6 O)", "initial-state_shift_in_r²SCAN_eV": 0.74, "cross-section_in_Mb_at_every_0.5_eV_from_528_eV": {"r²SCAN, whole hole": "0.00 0.00 0.00 0.00 0.00 0.00 0.01 0.06 0.17 0.36 0.63 0.97 1.13 1.15 1.33 1.38 1.11 0.87 0.72 0.64 0.63 0.54 0.42 0.36 0.34 0.32 0.33 0.34 0.35 0.34 0.31 0.28 0.29 0.30 0.29 0.29 0.30 0.34 0.36 0.36 0.38"}, "peaks_in_eV_(and_Mb)": {"r²SCAN, whole hole": "535.3 (1.41)", "r²SCAN, half a hole": "535.4 (1.51)", "LAK, whole hole": "535.2 (1.38)"}, "edge_eV": {"r²SCAN, whole hole": 532.22, "r²SCAN, half a hole": 532.18, "LAK, whole hole": 532.21}, "mean_energy_eV": {"r²SCAN, whole hole": 538.07, "r²SCAN, half a hole": 538.25, "LAK, whole hole": 538.03}}, {"O": "atom 166", "neighbours_(and_how_many_O_each_metal_has)": "Ga at 1.83 Å (4 O), Zn at 1.93 Å (5 O), In at 2.25 Å (6 O)", "initial-state_shift_in_r²SCAN_eV": -0.34, "cross-section_in_Mb_at_every_0.5_eV_from_528_eV": {"r²SCAN, whole hole": "0.00 0.00 0.00 0.00 0.00 0.02 0.06 0.15 0.26 0.43 0.70 0.96 1.05 1.04 1.13 1.01 0.87 0.83 0.75 0.61 0.50 0.46 0.45 0.47 0.44 0.39 0.39 0.44 0.48 0.46 0.44 0.41 0.36 0.36 0.37 0.37 0.38 0.37 0.36 0.35 0.35"}, "peaks_in_eV_(and_Mb)": {"r²SCAN, whole hole": "535.0 (1.13), 542.0 (0.48)", "r²SCAN, half a hole": "535.0 (1.25), 542.0 (0.58)", "LAK, whole hole": "534.9 (1.09), 542.1 (0.46)"}, "edge_eV": {"r²SCAN, whole hole": 531.96, "r²SCAN, half a hole": 532.02, "LAK, whole hole": 531.95}, "mean_energy_eV": {"r²SCAN, whole hole": 538.42, "r²SCAN, half a hole": 538.68, "LAK, whole hole": 538.38}}], "mean_spectrum_of_those_atoms": {"cross-section_in_Mb_at_every_0.5_eV_from_528_eV": {"r²SCAN, whole hole": "0.00 0.00 0.00 0.00 0.00 0.01 0.03 0.08 0.19 0.38 0.67 0.94 1.04 0.98 0.90 0.81 0.74 0.74 0.75 0.76 0.77 0.75 0.73 0.68 0.61 0.55 0.50 0.47 0.43 0.39 0.35 0.32 0.31 0.31 0.30 0.31 0.31 0.32 0.33 0.34 0.36", "r²SCAN, half a hole": "0.00 0.00 0.00 0.00 0.01 0.03 0.06 0.12 0.22 0.39 0.62 0.85 0.96 0.97 0.96 0.91 0.90 0.89 0.88 0.91 0.92 0.92 0.91 0.86 0.79 0.73 0.69 0.63 0.57 0.50 0.44 0.40 0.39 0.38 0.36 0.36 0.36 0.36 0.38 0.39 0.40", "LAK, whole hole": "0.00 0.00 0.00 0.00 0.00 0.01 0.03 0.09 0.19 0.39 0.68 0.94 1.03 0.97 0.88 0.79 0.73 0.72 0.72 0.72 0.71 0.71 0.69 0.65 0.59 0.53 0.48 0.45 0.42 0.39 0.35 0.32 0.31 0.30 0.30 0.30 0.31 0.31 0.33 0.34 0.35"}, "peaks_in_eV_(and_Mb)": {"r²SCAN, whole hole": "534.0 (1.04)", "r²SCAN, half a hole": "534.7 (0.97), 538.0 (0.92)", "LAK, whole hole": "534.0 (1.03)"}, "edge_eV": {"r²SCAN, whole hole": 532.19, "r²SCAN, half a hole": 532.1, "LAK, whole hole": 532.18}, "mean_energy_eV": {"r²SCAN, whole hole": 538.48, "r²SCAN, half a hole": 538.74, "LAK, whole hole": 538.46}}, "run_times": ["r²SCAN ground state, with core levels and field gradients, in VASP (171 atoms): 1,074 s on 16 vCPUs (Intel Xeon).", "r²SCAN single point with a core hole, and its absorption at that density, in VASP, 8 runs (171 atoms): 1,436 to 2,723 s each on 16 vCPUs (AMD EPYC, Intel Xeon).", "r²SCAN single point with half a core hole, and its absorption at that density, in VASP, 8 runs (171 atoms): 1,649 to 3,013 s each on 16 vCPUs (AMD EPYC, Intel Xeon).", "LAK single point with a core hole, and its absorption at that density, in VASP, 8 runs (171 atoms): 1,604 to 3,031 s each on 16 vCPUs (AMD EPYC, Intel Xeon).", "LAK ground state, with core levels and field gradients, in VASP (171 atoms): 758 s on 16 vCPUs (AMD EPYC)."]}